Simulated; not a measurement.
{"formula": "Al2CS", "space_group": "P-4m2", "property": "point defect", "of": {"defect": "Er on Al's site"}, "method": {"name": "HSE06 supercell at one k-point, with the atoms held where r²SCAN left them after a search in PBEsol, and corrected for its size, with the 4f electrons of Er held in the core, as many as Er³⁺ has", "program": "VASP 6.6.1, with our DFT code for the band gap and the permittivities, and pydefect 0.10.1 for the correction", "known_error": "This sort of defect wasn't checked systematically, but donors' levels deeper than 0.1 eV were 0.3 eV from measured ones on average, and anion vacancies' 0.5 eV; any level at which the 4f shell of Er gains or loses an electron is missing, and so is any charge that needs one."}, "notes": ["Charges from +2 to −2 were calculated, in a supercell of 64 atoms whose images lie 10.3 Å apart. There, at one mean-value k-point, away from Γ, VASP relaxed 16 defect structures with PBEsol, and then, with r²SCAN, the best at each charge that the defect held. A relaxation stops, often at its first step in the second functional, once it is predicted to gain under 4 meV more in the first or 8 meV in the second, and that gain is counted. One that runs out of steps may have up to 50 meV left. The size correction (after Kumagai and Oba) uses a static permittivity of 9.4 to 11.0 by axis.", "The 4f electrons of Er are held in the core, so any band edge, level or trapping that they would bring is left out.", "An electron that might trap itself beside it wasn't sought. Only the nearest neighbours are listed, so longer bonds may be left out."], "caution": "The crystal's structure or ground state is in some doubt; see the notes after the results.", "values": {"host_band_gap_eV": 1.19, "stable_charges": [1, 0], "transition_levels": [{"charges": "+1/0", "above_valence_band_eV": 0.49, "below_conduction_band_eV": 0.7}]}, "structure": {"cell": {"a": 3.443, "c": 5.131}, "sites": [["Al", "2g", 0, 0.5, 0.1885], ["C", "1a", 0, 0, 0], ["S", "1c", 0.5, 0.5, 0.5]], "relaxed_in": "r²SCAN", "starting_structure": "a calculated one from the Open Quantum Materials Database"}, "ground_state": {"method": "r²SCAN", "program": "our DFT code", "energy_above_hull_meV_per_atom": 48, "magnetic_order": "none"}, "notes_on_the_results": {"notes": ["VASP then ran HSE06 on four of the defect's structures and on the perfect cell, with the atoms held. Those are the states that were stable in r²SCAN or might become so, and the hybrid hasn't tested any other charge. The valence-band top is the perfect cell's highest level, moved by r²SCAN's step from its k-point to the true top, and the gap of 1.2 eV is HSE06's by our DFT code.", "As the Fermi level rises through the gap, the defect's charge goes from +1 to 0. (+1/0) lies 0.49 eV above the valence-band top and 0.70 eV below the conduction-band bottom. No negative state was found to be stable in the gap.", "Counting from the valence-band top, the study from r²SCAN's energies, in the same gap, has (+2/+1) at 0.10 eV; (+1/0) at 0.71 eV.", "At a charge of 0, it has 2 C at 2.24 Å and 2 S at 2.53 Å, where Al had 2 C at 1.97 Å and 2 S at 2.35 Å. At a charge of +1, with one unpaired electron and 83% of the atoms' spin on one Er and two C, it has 2 C at 2.23 Å and 2 S at 2.55 Å, where Al had 2 C at 1.97 Å and 2 S at 2.35 Å.", "The remaining notes are on the crystal's structure and ground state.", "The crystal lies 48 meV per atom above another structure of this formula, one from OQMD in space group I-42d.", "At its size, the gap in r²SCAN is typically 20 to 40% too narrow, by our tests, and can be under half the real one."]}, "run_times": {"this_property": ["Our DFT code, r²SCAN single point (4 atoms, 150 k-points): 5 s on 4 vCPUs (Intel Xeon).", "Our DFT code, HSE06 single point with band energies (4 atoms, 256 k-points, bands at 1 k-point): 13 s on 16 vCPUs (Intel Xeon).", "Our DFT code, r²SCAN single point with band energies (4 atoms, 432 k-points, bands at 4 k-points): 8 s on 4 vCPUs (Intel Xeon).", "Our DFT code, r²SCAN DFPT Γ-point phonons, permittivity and Born charges with their ground state (4 atoms, 256 k-points, further k-points of its own for the field's response): 20 s on 4 vCPUs (AMD EPYC).", "pydefect, finite-size charge corrections, 24 runs: 2 to 3 s each on 4 vCPUs, summing to 59 s.", "Its runs, timed or not, include those on the perfect crystal, and the semilocal search for the defect's structures."]}}